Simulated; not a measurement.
{"formula": "Ca8RhPd2", "space_group": "Cm", "property": "orbital make-up of the electronic states", "method": {"name": "r²SCAN, with Löwdin's projections of the states", "program": "our DFT code", "known_error": "In our tests on 61 crystals, our DFT code and VASP agreed within 0.05 eV on a centre and 1 point on a share nine times in ten, but another choice of orbitals often changes a share by 10 to 60% of itself, and typically moves a centre by 0.1 eV, or by 0.3 for an early metal's d and 0.7 for a metal's p."}, "notes": ["Our DFT code projects the states on free atoms' orbitals, made orthogonal by Löwdin's method, and our own script averages over energy, so counts and shares are approximate.", "A shell's centre is the mean energy of the middle 80% of its filled states, over all its element's atoms, and its marks are the means around their 10% and 90% points. Its count includes its share of the bonds, so a formally empty shell has one too.", "Energies are from the Fermi level, and states are counted down to −12 eV. A shell may have gaps between its marks, so its centre is a mean and needn't be a level. Weight in a distant band can pull a mark far out, and the centre too.", "Densities of states are of both spins, and are converged to about 5%, except beside narrow peaks and in dips. Those at the Fermi level are averaged over about 0.1 eV, so beside a steep edge they take in its tail.", "The rest of the states lies in shells that aren't named, such as most elements' outer s, or in no orbital, as between the atoms. Most metals' empty p shells aren't projected on, so their neighbours' counts and shares take in part of that weight.", "The empty d shell of Ca is projected on for the shares, and not for the counts.", "The d shell of Ca is wide enough to take in part of the neighbours' states, so its weight at the Fermi level can be too high."], "values": {"filled_shells": {"Rh 4d": {"electrons_per_atom": 9.1, "centre_eV": -1.85, "lower_mark_eV": -2.1, "upper_mark_eV": -1.5}, "Pd 4d": {"electrons_per_atom": 9.7, "centre_eV": -2.93, "lower_mark_eV": -3.2, "upper_mark_eV": -2.6}}, "states_at_the_fermi_level_per_eV_per_atom": 0.54, "mean_states_per_eV_per_atom_in_ranges_from_the_fermi_level": {"−1.5 to 0 eV": 0.49, "−0.3 to 0 eV": 0.58, "0 to 0.3 eV": 0.5, "0 to 1.5 eV": 0.87}, "shares_at_the_fermi_level_percent": {"Ca 3d": 55, "Rh 4d": 4, "Pd 4d": 2, "the rest": 39}, "states_at_the_fermi_level_per_eV_per_atom_of_its_element": {"Ca 3d": 0.41, "Rh 4d": 0.22, "Pd 4d": 0.067}}, "structure": {"cell": {"a": 8.629, "b": 12.937, "c": 6.446, "beta": 110.89}, "sites": [["Ca", "2a", 0, 0, 0], ["Ca", "2a", 0.3006, 0, 0.6228], ["Ca", "4b", 0.1377, 0.301, 0.7878], ["Ca", "4b", 0.357, 0.3702, 0.3855], ["Ca", "4b", 0.4397, 0.1337, 0.1781], ["Rh", "2a", 0.6421, 0, 0.0102], ["Pd", "4b", 0.1654, 0.1846, 0.3329]], "relaxed_in": "r²SCAN", "starting_structure": "a calculated one from the Alexandria database"}, "ground_state": {"method": "r²SCAN", "program": "our DFT code", "energy_above_hull_meV_per_atom": 78, "magnetic_order": "none"}, "notes_on_the_results": {"notes": ["Within 1.5 eV of the Fermi level the density of states, per eV and atom and averaged over about 0.1 eV, is highest (1.31) at the upper end of that range. Within 1.5 eV of the Fermi level it is lowest (0.38) at −1.40 eV."]}, "run_times": {"this_property": ["Our DFT code, r²SCAN single point with density of states, 2 runs (11 atoms, 150 k-points, 1,100-point k-mesh for the density of states): 96 s to 2.1 min each on 16 vCPUs (AMD EPYC).", "Of these, the runs added for the analysis of the shells (methods run: r²SCAN) used 34 vCPU-minutes.", "Of these, the runs added for the analysis of the Fermi level (methods run: r²SCAN) used 26 vCPU-minutes.", "A calculation may also rest on runs that weren't added for it."]}}